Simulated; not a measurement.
{"formula": "KCr5Se8", "space_group": "C2/m", "property": "magnetic ordering temperature, exchange couplings and magnons", "method": {"name": "r²SCAN fit to collinear orders' energies, with a classical Monte Carlo", "program": "The DFT code and UppASD 6.0.2", "known_error": "On insulators in our tests, it came within a quarter of the measured ordering temperature for 8 of 17, and was mostly too high."}, "notes": ["The couplings are from the energies of collinear orders, with the relaxed crystal held. 40 runs were made, in cells of up to 42 atoms. The k-meshes have 75 to 192 points.", "The Curie–Weiss temperature is much rougher than an ordering temperature, and can have the wrong sign where couplings compete.", "A coupling's neighbours are the number of such pairs that an atom of its first site has, on average.", "With the same couplings, quantum spins S would have mean-field and Curie–Weiss temperatures (S + 1)/S times as large as these classical ones.", "For Cr, Mn, Fe and Ni, r²SCAN's couplings are about 1.2 to 2.2 times too strong (judging by Alaei et al., arXiv:2504.15764). Classical spins order too low, which partly hides that in the temperature.", "An element's sites are numbered as they come in the structure.", "The remaining notes are on the crystal's structure and ground state.", "r²SCAN can choose the wrong magnetic order, or give one to a crystal that really has none."], "caution": "The crystal's structure or ground state is in some doubt; see the notes after the results.", "structure": {"cell": {"a": 18.958, "b": 3.677, "c": 9.103, "beta": 105.41}, "sites": [["K", "2a", 0, 0, 0], ["Cr", "2d", 0, 0.5, 0.5], ["Cr", "4i", 0.1579, 0, 0.4745], ["Cr", "4i", 0.2045, 0, 0.8343], ["Se", "4i", 0.0761, 0, 0.6509], ["Se", "4i", 0.2619, 0, 0.3442], ["Se", "4i", 0.3298, 0, 0.0115], ["Se", "4i", 0.4162, 0, 0.677]], "relaxed_in": "r²SCAN", "starting_structure": "a calculated one from the Materials Project"}, "values": {"curie_temperature_K": 143, "mean_field_temperature_K": 261, "curie_weiss_temperature_K": 232, "model_keeps_the_order": true, "magnon_bandwidth_meV": 76, "spin_wave_stiffness_meV_Å2": 60, "exchange_stiffness_pJ_per_m": 1.2, "mean_spins_with_what_they_induce_μB": {"Cr1": 3.0, "Cr2": 3.0, "Cr3": 3.0}, "chief_couplings": [{"pair": "Cr2–Cr3", "distance_Å": 3.16, "neighbours": 1, "J_meV": 0.7}, {"pair": "Cr2–Cr3", "distance_Å": 4.69, "neighbours": 2, "J_meV": 3.7}, {"pair": "Cr2–Cr3", "distance_Å": 4.85, "neighbours": 2, "J_meV": 0.7}, {"pair": "Cr2–Cr3", "distance_Å": 6.12, "neighbours": 1, "J_meV": 1.1}, {"pair": "Cr2–Cr3", "distance_Å": 6.7, "neighbours": 1, "J_meV": 1.5}, {"pair": "Cr2–Cr3", "distance_Å": 7.14, "neighbours": 2, "J_meV": 0.31}, {"pair": "Cr3–Cr3", "distance_Å": 3.56, "neighbours": 2, "J_meV": 17.1}, {"pair": "Cr3–Cr3", "distance_Å": 3.68, "neighbours": 2, "J_meV": 15.0}, {"pair": "Cr3–Cr3", "distance_Å": 7.35, "neighbours": 2, "J_meV": -1.2}, {"pair": "Cr1–Cr2", "distance_Å": 3.57, "neighbours": 4, "J_meV": 8.2}, {"pair": "Cr1–Cr2", "distance_Å": 6.31, "neighbours": 4, "J_meV": 0.49}, {"pair": "Cr1–Cr2", "distance_Å": 6.43, "neighbours": 2, "J_meV": 0.31}, {"pair": "Cr1–Cr2", "distance_Å": 7.41, "neighbours": 4, "J_meV": -1.0}, {"pair": "Cr1–Cr1", "distance_Å": 3.68, "neighbours": 2, "J_meV": 5.5}, {"pair": "Cr1–Cr1", "distance_Å": 7.35, "neighbours": 2, "J_meV": -1.9}, {"pair": "Cr2–Cr2", "distance_Å": 3.68, "neighbours": 2, "J_meV": 10.4}, {"pair": "Cr2–Cr2", "distance_Å": 3.87, "neighbours": 2, "J_meV": 4.9}, {"pair": "Cr2–Cr2", "distance_Å": 6.13, "neighbours": 1, "J_meV": 0.28}, {"pair": "Cr2–Cr2", "distance_Å": 6.48, "neighbours": 2, "J_meV": -0.9}, {"pair": "Cr2–Cr2", "distance_Å": 7.14, "neighbours": 2, "J_meV": -4.2}, {"pair": "Cr1–Cr3", "distance_Å": 4.63, "neighbours": 4, "J_meV": 2.0}, {"pair": "Cr1–Cr3", "distance_Å": 6.96, "neighbours": 4, "J_meV": -0.6}, {"pair": "Cr1–Cr3", "distance_Å": 7.07, "neighbours": 2, "J_meV": 0.7}]}, "ground_state": {"method": "r²SCAN", "program": "dft", "energy_above_hull_meV_per_atom": 0, "magnetic_order": "ferromagnetic"}, "notes_on_the_results": {"notes": ["They are fitted to E = −Σ J e·e over pairs of unit vectors, so a positive J favours parallel spins. There are 29 couplings, out to 7.4 Å, which take in those of longer bonds. Of the couplings, 6 are too small to tell from none, and taken as none. The fit misses the energies by 0.19 meV per spin, where those energies span 45 meV per spin.", "All of one atom's couplings add up to: Cr1 +45.6, Cr2 +49.3, Cr3 +77.8 meV.", "In the model this order is stable against every small turn, so no spiral, canting or other order lies lower.", "The magnons are from linear spin-wave theory without anisotropy. Their stiffness is the geometric mean of three principal values that run from 37 to 91 meV Å².", "The remaining notes are on the crystal's structure and ground state.", "The gap depends on the magnetic order: on the k-points of the final runs in r²SCAN, an order with opposed spins at +3.5 meV per Cr has a gap about 0.3 eV wider than the given order's.", "Without a U, the gap in r²SCAN of a compound with moments on an open d shell can be several times too narrow."]}, "run_times": {"this_property": ["r²SCAN single point, 22 runs (spin-polarised): from 48 s (28 atoms, 112 k-points) to 13 min (42 atoms, 75 k-points) on 16 vCPUs (Intel Xeon), summing to 1.9 h.", "r²SCAN single point, 18 runs (spin-polarised): from 87 s (14 atoms, 192 k-points) to 5.7 min (28 atoms, 96 k-points) on 4 vCPUs (Intel Xeon), summing to 56 min.", "UppASD, classical Heisenberg Monte Carlo temperature scan with the model's ground state and spin waves (5 spins and 59 couplings per cell, supercells of some thousands of spins): 70 s on 16 vCPUs (AMD EPYC).", "Together these used 35 vCPU-hours."]}}